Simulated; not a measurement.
{"formula": "Cs2YbMgAs2", "space_group": "P-4m2", "property": "effective masses", "method": {"name": "r²SCAN+rVV10 without spin–orbit coupling or phonons, as the bare bands' conductivity masses, averaged over each edge's carriers at 300 K", "program": "The DFT code and BoltzTraP2 26.3.1", "known_error": "Our tests don't cover masses that fail their checks, or that are from a gap under 0.1 eV."}, "notes": ["Values are capped at 50 mₑ. A heavier mass is only rough, and the interpolation's noise can make it far too light.", "The remaining notes are on the crystal's structure and ground state.", "r²SCAN binds trivalent Yb too weakly, by about 0.6 eV for each Yb atom beyond its usual error, and divalent YbCl₂ by 0.4, in our tests against measurement.", "r²SCAN puts ytterbium's filled 4f states too high, so the real gap may be much wider than r²SCAN's."], "caution": "Some of these results are doubtful; see the notes after them.", "values": {"electron_mass_mₑ": null, "hole_mass_mₑ": null}, "structure": {"cell": {"a": 4.831, "c": 8.41}, "sites": [["Cs", "2g", 0, 0.5, 0.3674], ["Yb", "1a", 0, 0, 0], ["Mg", "1b", 0.5, 0.5, 0], ["As", "2g", 0, 0.5, 0.8248]], "relaxed_in": "r²SCAN+rVV10", "starting_structure": "a calculated one from the Open Quantum Materials Database"}, "ground_state": {"method": "r²SCAN+rVV10", "program": "dft", "energy_above_hull_meV_per_atom": 0, "magnetic_order": "none"}, "notes_on_the_results": {"notes": ["Carrier masses, by BoltzTraP2 on the DFT code's bands in r²SCAN+rVV10 without spin–orbit coupling, whose gap is 0.06 eV. They are averaged over the carriers in all of a band edge's valleys at 300 K, with one relaxation time. Below, k is in the reciprocal axes of the conventional cell. The figures in these notes are only a guide, and aren't given as values.", "Electrons, whose edge lies at Γ: 0.47 mₑ in the ab plane and 1.33 along c, with a harmonic mean of 0.60. Their density-of-states mass, with all bands and valleys, is 0.66 mₑ. At the edge's own wavevector, the next band lies 0.37 eV higher. Among the states within 0.1 eV of the edge, that vertical distance is no smaller.", "Holes, whose edge lies at a point near k = (0.2, 0.2, 0): 85 mₑ in the ab plane and 620 along c, with a harmonic mean of 120. Their density-of-states mass, with all bands and valleys, is 63 mₑ. At the edge's own wavevector, the next band lies 0.05 eV lower. Among the states within 0.1 eV of the edge, that vertical distance falls to zero.", "With a gap under 0.1 eV the masses are unsure, since a slight error in the levels could close it, or change a light mass greatly.", "r²SCAN+rVV10 puts ytterbium's filled 4f states too high, so the holes here may be theirs where a real crystal's aren't.", "The remaining notes are on the crystal's structure and ground state.", "Spin–orbit coupling takes the ground state's density of states at the Fermi level from 0.00 to 5.84 per eV per atom."]}, "run_times": {"this_property": ["r²SCAN+rVV10 single point with band energies, 3 runs (6 atoms, 216 k-points): from 28 s (bands at 40 k-points) to 36 s (bands at 71 k-points) on 4 vCPUs (Intel Xeon), summing to 99 s.", "r²SCAN+rVV10 single point with band energies, 2 runs (6 atoms, 216 k-points, bands at 320 k-points): 18 to 23 s each on 16 vCPUs (Intel Xeon).", "BoltzTraP2, band interpolation and Boltzmann transport (6 atoms, 9 bands, 173 irreducible k-points): 5 s on 4 vCPUs (AMD EPYC).", "Together these used 18 vCPU-minutes."]}}